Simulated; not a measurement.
{"formula": "Y4N2S3", "space_group": "C2/m", "property": "band gap under pressure", "method": {"name": "r²SCAN, from cells of slightly less and more volume with the shape and atoms relaxed, at 0 K", "program": "dft", "known_error": "In our tests of r²SCAN on nine mostly stiff crystals without moments, the gap's dE/d ln V was on average 1.0 eV from the measured one and its dE/dP 7 meV per GPa, though a soft crystal's error per GPa can be many times that."}, "notes": ["The remaining notes are on the crystal's structure and ground state.", "The gap in r²SCAN is typically 20 to 30% too narrow, by our tests."], "caution": "The crystal's structure or ground state is in some doubt; see the notes after the results.", "values": {"gap_slope_with_pressure_meV_per_GPa": -40.5, "gap_slope_with_log_volume_eV": 3.37, "least_direct_gap_slope_with_log_volume_eV": 3.7, "hydrostatic_bulk_modulus_GPa": 83.2}, "structure": {"cell": {"a": 12.925, "b": 3.832, "c": 9.854, "beta": 128.43}, "sites": [["Y", "4i", 0.2401, 0, 0.3518], ["Y", "4i", 0.437, 0, 0.1461], ["N", "4i", 0.3566, 0, 0.6388], ["S", "2a", 0, 0, 0], ["S", "4i", 0.1734, 0, 0.7833]], "relaxed_in": "r²SCAN", "starting_structure": "a calculated one from the Materials Project"}, "ground_state": {"method": "r²SCAN", "program": "dft", "energy_above_hull_meV_per_atom": 0, "band_gap_eV": 1.74, "magnetic_order": "none"}, "notes_on_the_results": {"notes": ["With 2% less and more volume (steps of 0.02 in ln V), and the shape and atoms relaxed, the pressure changes by +1.72 and −1.61 GPa, which is a bulk modulus of 83.2 GPa. Each 1% of volume changes a by 0.36%, b by 0.26% and c by 0.25%, and the angles too.", "The r²SCAN gap changes by −67 meV when squeezed and by +67 meV when stretched, so dE/d ln V is 3.37 eV and dE/dP is −40.5 meV per GPa.", "The least direct gap changes by −74 meV when squeezed and by +74 meV when stretched, so its dE/d ln V is 3.70 eV and its dE/dP is −44.5 meV per GPa.", "The remaining notes are on the crystal's structure and ground state.", "Learned potentials relaxed some other structures of this formula and put them higher, and DFT didn't calculate them, so one may still be lower."]}, "run_times": {"this_property": ["r²SCAN relaxation in a fixed cell, 9 runs (9 atoms, 200 k-points): from 6 s (3 steps) to 15 s (4 steps) on 16 vCPUs (AMD EPYC), summing to 1.7 min.", "r²SCAN single point with band energies, 3 runs (9 atoms, 48 k-points, bands at 62 k-points): 10 to 11 s each on 4 vCPUs (AMD EPYC), summing to 31 s.", "Together these used 29 vCPU-minutes."]}}